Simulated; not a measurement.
{"formula": "TlCaInCl6", "space_group": "P-31c", "property": "Bader charges", "method": {"name": "r²SCAN+rVV10, with Bader's analysis of the density", "program": "our DFT code", "known_error": "In our tests on over 100 crystals, our DFT code's and VASP's mean charges of an element differed by 0.01 e in the median, and by about 0.3 e at most, in perchlorates, where our DFT code's match a calculation with all the electrons."}, "notes": ["A Bader charge is not an oxidation state: in a salt it's usually smaller, and in an alloy it also counts how the atoms share the space.", "Our own script averages the atoms' charges, and gives any maximum of the density on a bond between two like atoms of a non-metal or metalloid to those atoms.", "The values leave out spin–orbit coupling.", "The remaining notes are on the crystal's structure and ground state.", "Without spin–orbit coupling, the gap in r²SCAN+rVV10 of a halide of Tl or Pb is typically about 10% too narrow."], "structure": {"cell": {"a": 6.892, "c": 13.207}, "sites": [["Tl", "2b", 0, 0, 0], ["Ca", "2c", "1/3", "2/3", 0.25], ["In", "2d", "2/3", "1/3", 0.25], ["Cl", "12i", 0.0218, 0.3835, 0.638]], "relaxed_in": "r²SCAN+rVV10", "starting_structure": "a calculated one from the Alexandria database"}, "values": {"mean_charges_e": {"Tl": 0.8, "Ca": 1.6, "In": 1.75, "Cl": -0.69}, "mean_basin_volumes_Å3": {"Tl": 32.7, "Ca": 13.2, "In": 13.6, "Cl": 34.1}}, "ground_state": {"method": "r²SCAN+rVV10", "program": "our DFT code", "energy_above_hull_meV_per_atom": 26, "magnetic_order": "none"}, "notes_on_the_results": {"notes": ["The basins leave out 3% of the cell, where the density is under 0.001 electrons per bohr³."]}, "run_times": {"this_property": ["Our DFT code, r²SCAN+rVV10 single point with Bader charges (18 atoms, 75 k-points): 50 s on 4 vCPUs (Intel Xeon)."]}}